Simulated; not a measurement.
{"formula": "YPO4", "space_group": "I4_1/amd", "property": "the gap and the moments in a hybrid functional", "method": {"name": "a hybrid functional, starting from the crystal as relaxed in r²SCAN", "program": "dft", "settings": {"hybrid": "B3LYP"}, "run_in": "B3LYP", "as_run": ["The DFT code calculated the crystal as relaxed in r²SCAN, with no atom moved, in B3LYP, which has 20% exact exchange at every range, with parameters fitted to molecules."], "in_general": "Bands and any moments are made self-consistent in the hybrid from the ground state's magnetic order, with atoms held and without spin–orbit coupling. The less a crystal screens, the more exact exchange it needs. In our tests against 125 nonmagnetic solids' measured gaps, HSE06 was mostly nearer where PBE0 gave under 5 eV, which averaged 0.5 too wide. PBE0 was nearer above. Beyond 6.5 eV both fell short. The DFT code gives the levels and the moments, and our own scripts find the band edges among them."}, "notes": ["The DFT code calculated the crystal as relaxed in r²SCAN, with no atom moved, in B3LYP, which has 20% exact exchange at every range, with parameters fitted to molecules."], "values": {"band_gap_by_B3LYP_in_eV": 8.12}, "structure": {"origin_choice": 2, "cell": {"a": 6.904, "c": 6.026}, "sites": [["Y", "4a", 0, 0.75, 0.125], ["P", "4b", 0, 0.25, 0.375], ["O", "16h", 0, 0.0754, 0.2157]], "relaxed_in": "r²SCAN", "starting_structure": "a measured one from the Crystallography Open Database"}, "notes_on_the_results": {"notes": ["Band gap (B3LYP): 8.12 eV, indirect, from Γ to a point near k = (0.36, 0.36, 0). The least direct gap is 8.33 eV, at a point near k = (0.19, 0.19, 0). r²SCAN's own gap is 6.59 eV, and its least direct gap is 6.79 eV. Here k is in the reciprocal axes of the conventional cell."]}, "run_times": {"this_calculation": ["B3LYP single point with band energies (12 atoms, 32 k-points, bands at 3 k-points): 10 s on 16 vCPUs (Intel Xeon)."]}}